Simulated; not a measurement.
{"formula": "RhIrPt", "space_group": "P4/nmm", "property": "optical response and colour of a metal", "method": {"name": "r²SCAN", "program": "dft", "known_error": "In our tests on 21 metals, its reflectance near 633 nm missed the measured one by 4 percentage points in the median, but by 19 to 28 in copper, TiN and AuAl₂, and in an earlier test by 38 in VN."}, "notes": ["The spectrum is that of independent particles, without local fields or spin–orbit coupling. The free electrons' damping isn't calculated, but taken as 0.1 eV. The transitions between bands are smeared by 0.1 eV, and their lifetimes, which would smooth peaks and dips, are left out.", "A reflectance is a flat surface's at normal incidence, and the colour is that of its mirror reflection in daylight. They and ε are means over polarisations. The film is free-standing and has that mean ε, and the sunlight is AM1.5G. The sphere is far smaller than the wavelength, and a value for a range is a mean over photon energy.", "The lowest plasmon is taken as the first energy at which ε₁ rises through zero with an ε₂ under 2, or under 5 if that zero is sharp."], "values": {"unscreened_plasma_energy_of_free_electrons_eV": 8.03, "least_unscreened_plasma_energy_over_polarisations_eV": 7.22, "polarisation_of_plasmon_and_onset": "across c", "lowest_plasmon_eV": null, "interband_onset_eV": null, "reflectance_percent": {"450 nm": 75, "550 nm": 79, "633 nm": 79, "650 nm": 80}, "permittivity_at_633_nm": {"ε1": -30, "ε2": 30}, "interband_ε2": {"0.5 eV": 212, "0.75 eV": 112, "1 eV": 63, "1.25 eV": 45, "1.5 eV": 37, "2 eV": 28, "3 eV": 14, "5 eV": 4.3}, "plasmonic_quality_−ε1/ε2_at_633_nm": 1.0, "colour_CIELAB": {"L*": 91, "a*": 0, "b*": 3, "C*": 3}, "sunlight_absorbed_by_an_opaque_piece_percent": 18, "daylight_through_a_10_nm_film_percent": 12, "width_of_hyperbolic_range_eV": 0.0, "absorption_of_a_small_sphere_in_water_um2_per_um3": {"400 to 700 nm": 7.6, "700 to 1350 nm": 1.5}, "mean_interband_ε2_from_800_to_2500_nm": 82}, "structure": {"origin_choice": 2, "cell": {"a": 2.721, "c": 11.663}, "sites": [["Rh", "2c", 0.25, 0.25, 0.2423], ["Ir", "2c", 0.25, 0.25, 0.9184], ["Pt", "2c", 0.25, 0.25, 0.5887]], "relaxed_in": "r²SCAN", "starting_structure": "a calculated one from the Alexandria database"}, "ground_state": {"method": "r²SCAN", "program": "dft", "energy_above_hull_meV_per_atom": 3, "magnetic_order": "none"}, "notes_on_the_results": {"notes": ["The free electrons' plasma energy is 8.03 eV (8.4 across c and 7.2 along c). The plasmon is given for light polarised across c, where the crystal conducts best. That polarisation's ε₁ first rises through zero at 8.16 eV, but with an ε₂ of 3.3 that is too damped to count as a plasmon. With such a loss a zero counts only if its width is under a fifth of its energy, and this one's width is more than that energy. That polarisation has no plasmon up to 24 eV.", "For light polarised across c, the ε₂ of the transitions between bands is already over 1 at 0.3 eV, the lowest energy that is looked at, so no onset is given.", "The absorption of a small sphere of it in water has no strong, clear peak between 0.5 and 5 eV, but rises to 88 μm² per μm³ by 5 eV. The sphere's plasmon needs ε₁ near −3.5 and a small ε₂."]}, "run_times": {"this_property": ["r²SCAN single point with independent-particle optics (6 atoms, 676 k-points, 338-point k-mesh for the optics, 114 bands, k·p interpolation between the k-points): 2.1 min on 4 vCPUs (AMD EPYC)."]}}